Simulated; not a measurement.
{"formula": "Ge2TeSe", "space_group": "Pm", "property": "surface energy and work function", "of": {"face": "(1 0 0)", "terminations": ["Ge, with Se at 0.29 Å beneath it as cut", "Te, with Ge at 0.33 Å beneath it as cut"]}, "method": {"name": "r²SCAN+rVV10 on a slab", "program": "dft", "known_error": "In our r²SCAN tests, work functions were 0.2 eV too low on average and up to 0.7 (37 faces of 16 crystals), and five elements' mean surface energies within 21% of measurement; compounds' are untested."}, "notes": ["The surface stress is rough: in our test on one face of a metal, it went from 0.8 to 1.9 N/m with the mesh and the thickness.", "The cut breaks 8.4 Ge–Te (2.81 Å) bonds per nm², besides 8.4 Ge–Se (3.29 Å) contacts, for the two new faces together.", "The slab's two sides differ, so its energy and stress are their means, and any pair of numbers is in the order of the terminations.", "The slab is bare and stoichiometric. A learned potential (PET-OMat) chose its cut and starting positions, from which r²SCAN+rVV10 relaxed it, with its middle held. A reconstruction may have been missed, and no other thickness was tried.", "The values leave out spin–orbit coupling."], "caution": "The crystal's structure or ground state is in some doubt; see the notes after the results.", "values": {"mean_surface_energy_J_per_m2": 0.56, "work_function_eV": [3.97, 4.79], "mean_tensile_surface_stress_averaged_over_directions_N_per_m": 0.5, "outer_atoms_move_out_from_slab_middle_A": [{"Ge": -0.12}, {"Te": -0.1}]}, "structure": {"cell": {"a": 4.276, "b": 4.045, "c": 5.91, "beta": 94.32}, "sites": [["Ge", "1a", 0, 0, 0], ["Ge", "1b", 0.4645, 0.5, 0.4688], ["Te", "1a", 0.9223, 0, 0.5162], ["Se", "1b", 0.3965, 0.5, 0.03]], "relaxed_in": "r²SCAN+rVV10", "starting_structure": "an ordered model of a disordered alloy, made by putting other elements into a structure from the Materials Project or the Crystallography Open Database and relaxing it with the learned potential PET-OMat", "slab": {"atoms": 16, "thickness_A": 17.1, "surface_cell": {"a": 4.04, "b": 5.91, "gamma": 90.0}}}, "ground_state": {"method": "r²SCAN+rVV10", "program": "dft", "energy_above_hull_meV_per_atom": 58, "magnetic_order": "none"}, "notes_on_the_results": {"notes": ["Another cut of this face gives 0.56 J/m², as the mean of its two sides.", "Another cut of this face gives 0.53 J/m², as the mean of its two sides.", "The remaining notes are on the crystal's structure and ground state.", "The ground state's bands, in r²SCAN+rVV10, touch or overlap only slightly, and that functional can close a real gap."]}, "run_times": {"this_property": ["The learned potential PET-OMat, first guess at the structure, which DFT may not use (4 atoms): 9 s on 4 vCPUs (AMD EPYC).", "The learned potential PET-OMat, screening and relaxations of candidate slabs, 3 runs (at most 128 atoms): from 35 s (1 face) to 91 s (13 faces) on 16 vCPUs (Intel Xeon), summing to 2.7 min.", "r²SCAN+rVV10 relaxation in a fixed cell, 6 runs (cell with vacuum): from 29 s (12 atoms, 81 k-points, 8 steps) to 1.9 min (32 atoms, 35 k-points, 5 steps) on 16 vCPUs (AMD EPYC), summing to 7.5 min.", "r²SCAN+rVV10 single point, 10 runs: from 16 s (12 atoms, 182 k-points, cell with vacuum) to 95 s (32 atoms, 70 k-points, cell with vacuum) on 16 vCPUs (AMD EPYC), summing to 7.1 min.", "r²SCAN+rVV10 single point with band energies, 2 runs (32 atoms, 70 k-points, bands at 29 k-points, cell with vacuum): 98 s to 2.2 min each on 16 vCPUs (AMD EPYC).", "Together these used 5.6 vCPU-hours.", "These runs were for 6 cuts of its faces together."]}}